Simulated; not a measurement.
{"fragment": "cyclo[C(C)CCHCHCH]", "formula": "C6H3", "face": "Al₃Sc(111)", "about": "Part of a network of reactions for the thermal atomic layer deposition of Al3Sc on itself. The slab was cut from the crystal at rev-vdW-DF2's lattice (a = 4.094 Å), and is 7.3 Å thick, with its lowest 50% of atoms held and Al and Sc outermost. In rev-vdW-DF2 it had the lowest surface energy of 9 endings of 5 low-index faces that aren't polar, each in its smallest cell, at chemical potentials midway between those of the film's equilibria with its two neighbouring solids. In rev-vdW-DF2's tests of this slab with Cl, CO and an adatom, a finer k-mesh than the energies' moved an energy of adsorption by up to 0.03 eV (2.3%), a wider cell (where the site was the same) by 0.04 eV (2.8%), and more held layers by 0.11 eV (7.6%), where the percentages are of those energies' mean size.", "method": "Plane-wave PAW DFT. rev-vdW-DF2 made the structures and vibrations, from starts that learned potentials proposed, and r²SCAN+rVV10, optB88-vdW and RPBE are single points on those structures. optB88-vdW is close kin to rev-vdW-DF2, so their agreement shows little, and RPBE has no dispersion, so it binds large fragments too weakly. A star marks what is adsorbed. Each fragment is alone in its cell on a clean face, where a film that grows is crowded and rough. Energies are electronic, with no zero-point energy unless they say so. The slab is Al48Sc16, with its lowest 32 atoms held, in a cell of 1.16 nm² by 25 Å, with a dipole correction. Its k-mesh is 2×2 shifted for structures and 3×3 shifted for energies, which are extrapolated from a Gaussian smearing of 0.2 eV. Each energy had a search for lower electronic states. rev-vdW-DF2's also tested for a magnet, and the other methods have spin only where it found one. Free molecules and solids were relaxed in rev-vdW-DF2 too, in cells and meshes of their own, and each method has one cutoff for them and the slab. Atoms count as bonded within 1.22 times the sum of their covalent radii plus 0.1 Å, and hollows of different stacking aren't told apart. Wavenumbers are with the slab held still, so by the reduced mass the stretch of a bond to one of its atoms is too low, by up to about half where that atom is much the lighter.", "search": "The learned potential PET-MAD relaxed 112 starts, which were made by docking it at random sites. It then tried 96 changes to the lowest. Another learned potential relaxed 144 more starts. DFT relaxed 5 of the proposed structures.", "known_errors": ["Against 9 binding energies of H, O and small molecules on Ru, Rh and Ir, derived from measurements, the mean absolute error was 0.33 eV (29% of the mean size) in rev-vdW-DF2, 0.49 (43%) in r²SCAN+rVV10, 0.33 (29%) in optB88-vdW and 0.29 (25%) in RPBE. In rev-vdW-DF2, all of them were too strong. RPBE's error is mostly that of NH₃ and two alkanes, which it binds too weakly or not at all. In rev-vdW-DF2, 7 differences between them of over 0.2 eV (0.61 on average) were 25% off, and 100% had the right sign. So rev-vdW-DF2 missed our pass mark (0.2 eV and 25%, with differences under 50% off and 85% right in sign). Trends between faces are barely tested. No measured case had a halogen, a precursor or a large ligand, or was on Mo or a compound.", "A random 75 early fragments were searched again, about three times as hard and from another seed. In rev-vdW-DF2 that found a state over 0.1 eV lower (3% of a mean formation energy) in 6 of them, by at most 0.8 eV. The larger ones among them had had about 50 to 65 starts on PET-MAD, where later ones have 112."], "first_starts_that_became_something_else_on_PET-MAD": {"[C]1[C]2[CH][CH][CH][C]12*": 2, "[C]1[C]2[CH]3[CH][CH][C]123*": 1, "cyclo[C(C)CCCHCH]* + H*": 1}, "formation_energy_eV": {"reaction": "6 CH4(g) → cyclo[C(C)CCHCHCH]* + 10.5 H2(g)", "rev-vdW-DF2": 7.31, "r²SCAN+rVV10": 8.28, "optB88-vdW": 7.2, "RPBE": 9.16, "range": "1.96 eV, 25% of their mean size (1.08 eV without RPBE)", "signs": "agree"}, "in_rev-vdW-DF2": {"bonded": "C to 2 Al and 1 Sc; C to 1 Al and 1 Sc (×2); C to 1 Sc (×3)", "bonds_to_the_slab_Å": {"C1–Al(s)": [1.96, 2.07], "C1–Sc(s)": [2.19], "C2–Al(s)": [2.21], "C2–Sc(s)": [2.77], "C3–Al(s)": [1.95], "C3–Sc(s)": [2.45], "C4–Sc(s)": [2.43], "C6–Sc(s)": [2.59], "C8–Sc(s)": [2.76]}, "own_bonds_Å": {"C1–C2": 1.49, "C2–C3": 1.46, "C3–C4": 1.43, "C4–H5": 1.09, "C4–C6": 1.42, "C6–H7": 1.09, "C2–C8": 1.46, "C6–C8": 1.42, "C8–H9": 1.09}, "bader_charge_e": -3.07, "bader_charges_e": {"C1": -1.63, "C2": -0.28, "C3": -0.81, "C4": -0.17, "H5": 0.04, "C6": -0.13, "H7": 0.05, "C8": -0.17, "H9": 0.04}, "work_function_eV": {"clean": 4.43, "with_it": 4.33}, "d_band_centre_of_the_bonded_atoms_when_clean_eV": 1.95, "largest_move_of_a_slab_atom_Å": 0.48, "wavenumbers_cm-1": "141 162 226 240 306 349 479 565 595 655 711 750 780 821 844 921 1024 1051 1117 1150 1179 1295 1357 1381 3091 3105 3126", "poses_and_their_eV_above_it_on_the_structures_mesh": [["C to 2 Al and 1 Sc; C to 1 Al and 1 Sc (×2); C to 1 Sc (×3)", 0.0], ["C to 2 Al and 1 Sc (×2); C to 1 Al; C to 1 Sc", 0.05], ["C to 2 Al and 1 Sc (×2); C to 1 Al; C to 1 Sc", 0.11]], "structure_Å": "C1 0.00 0.00 0.98; C2 -0.53 -1.27 1.54; C3 -1.91 -1.75 1.55; C4 -1.94 -2.96 2.32; H5 -2.84 -3.51 2.60; C6 -0.62 -3.33 2.65; H7 -0.31 -4.20 3.24; C8 0.26 -2.33 2.16; H9 1.33 -2.26 2.39; Sc(s) 1.54 1.21 0.00; Al(s) -1.35 1.27 0.06; Al(s) 0.45 -1.28 -0.44; Sc(s) -1.12 -3.57 0.12; Al(s) -2.97 -1.08 0.07"}, "run_times": ["a search for a fragment's poses with the learned potential PET-MAD (73 atoms): 717 s on 16 vCPUs (AMD EPYC).", "relaxations with a learned potential, and not DFT (73 atoms): 31 s on one shared H100.", "rev-vdW-DF2 relaxation of a slab, 6 runs (64 to 73 atoms): 17 to 160 s each on 16 vCPUs (AMD EPYC).", "rev-vdW-DF2 single point on a slab, with a search for lower electronic states, 3 runs (64 to 73 atoms): 14 to 186 s each on 16 vCPUs (AMD EPYC, Intel Xeon).", "r²SCAN+rVV10 single point on a slab, with a search for lower electronic states, 2 runs (64 to 73 atoms): 59 to 118 s each on 16 vCPUs (AMD EPYC).", "optB88-vdW single point on a slab, with a search for lower electronic states, 2 runs (64 to 73 atoms): 23 to 33 s each on 16 vCPUs (AMD EPYC).", "RPBE single point on a slab, with a search for lower electronic states, 2 runs (64 to 73 atoms): 12 to 26 s each on 16 vCPUs (AMD EPYC).", "rev-vdW-DF2 force constants of an adsorbate by finite differences in the DFT code, 2 runs (73 atoms): 316 to 400 s each on 16 vCPUs (AMD EPYC)."]}